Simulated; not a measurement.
{"formula": "Sc2CuSi", "space_group": "P2_1/m", "property": "Bader charges", "method": {"name": "r²SCAN, with Bader's analysis of the density", "program": "our DFT code", "known_error": "In our tests on over 100 crystals, our DFT code's and VASP's mean charges of an element differed by 0.01 e in the median, and by about 0.3 e at most, in perchlorates, where our DFT code's match a calculation with all the electrons."}, "notes": ["A Bader charge is not an oxidation state: in a salt it's usually smaller, and in an alloy it also counts how the atoms share the space.", "Our own script averages the atoms' charges, and gives any maximum of the density on a bond between two like atoms of a non-metal or metalloid to those atoms.", "Electrons between the atoms, as in an electride, count as an atom's unless the density has a maximum there."], "caution": "The crystal's structure or ground state is in some doubt; see the notes after the results.", "values": {"mean_charges_e": {"Sc": 1.5, "Cu": -1.29, "Si": -1.72}, "mean_basin_volumes_Å3": {"Sc": 12.1, "Cu": 21.6, "Si": 26.4}}, "structure": {"cell": {"a": 5.454, "b": 3.948, "c": 7.108, "beta": 109.27}, "sites": [["Sc", "2e", 0.1992, 0.25, 0.4154], ["Sc", "2e", 0.2104, 0.25, 0.9348], ["Cu", "2e", 0.6328, 0.25, 0.78], ["Si", "2e", 0.6477, 0.25, 0.2897]], "relaxed_in": "r²SCAN", "starting_structure": "a calculated one from the Alexandria database"}, "ground_state": {"method": "r²SCAN", "program": "our DFT code", "energy_above_hull_meV_per_atom": 36, "magnetic_order": "ferromagnetic"}, "notes_on_the_results": {"notes": ["The remaining notes are on the crystal's structure and ground state.", "DFT often gives a metal weak moments that the real one lacks, so this one's may not be real."]}, "run_times": {"this_property": ["Our DFT code, r²SCAN single point with Bader charges (8 atoms, 616 k-points, spin-polarised): 42 s on 16 vCPUs (AMD EPYC)."]}}